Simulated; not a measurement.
{"formula": "C14H14N4S2", "space_group": "P2_1/c", "property": "refractive index and optical absorption", "method": {"name": "r²SCAN+rVV10 by independent particles, moved to HSE06's gap, without excitons, local fields, phonons or spin–orbit coupling", "program": "dft", "known_error": "In our tests on three crystals of molecules or rare-gas atoms the refractive index was 6 to 9% too high, partly because their relaxed cells are denser than the measured ones."}, "notes": ["Local fields, which are strong in a molecule or a molecular ion, would lower the index most along its bonds, and can halve the birefringence.", "The onsets rest on HSE06's gap, which is too narrow in such crystals, and leave out excitons, which lower a real edge and so take back much of that error, or reverse it. In our two tests, that gap lay 0.3 and 0.4 eV above the measured edge of absorption."], "caution": "The crystal's structure or ground state is in some doubt; see the notes after the results.", "structure": {"cell": {"a": 8.053, "b": 5.26, "c": 16.053, "beta": 94.64}, "sites": [["C", "4e", 0.0829, 0.0629, 0.4933], ["C", "4e", 0.1394, 0.7127, 0.2189], ["C", "4e", 0.27, 0.0997, 0.0464], ["C", "4e", 0.2677, 0.5389, 0.2353], ["C", "4e", 0.2728, 0.5966, 0.6148], ["C", "4e", 0.4049, 0.5534, 0.1881], ["C", "4e", 0.4075, 0.7621, 0.6266], ["H", "4e", 0.0409, 0.2083, 0.0902], ["H", "4e", 0.0307, 0.7925, 0.7546], ["H", "4e", 0.2734, 0.0036, 0.9856], ["H", "4e", 0.2596, 0.1024, 0.784], ["H", "4e", 0.3807, 0.2224, 0.0535], ["H", "4e", 0.5087, 0.0772, 0.6989], ["H", "4e", 0.5121, 0.7491, 0.5883], ["N", "4e", 0.1221, 0.2488, 0.5462], ["N", "4e", 0.1415, 0.6073, 0.6602], ["S", "4e", 0.1999, 0.5299, 0.9176]], "relaxed_in": "r²SCAN+rVV10", "starting_structure": "a measured one from the Crystallography Open Database"}, "values": {"refractive_index_at_long_wavelengths": 1.85, "electronic_permittivity": 3.42, "refractive_index_at_589_nm": 1.91, "refractive_index_at_589_nm_by_polarisation": {"at 42° from a": 1.78, "along b": 1.88, "at 37° from c": 2.07}, "birefringence_at_long_wavelengths": 0.251, "birefringence_at_589_nm": 0.291, "abbe_number": 16, "onset_of_direct_absorption_at_1_per_μm_eV": 3.25, "onset_above_band_gap_eV": 0.5, "onset_of_direct_absorption_at_10_per_μm_eV": 3.68, "direct_absorption_at_589_nm_per_μm": 0, "efficiency_of_an_ideal_solar_cell_0.5_μm_thick_by_direct_absorption_percent": 2.7}, "ground_state": {"method": "r²SCAN+rVV10", "program": "dft", "energy_above_hull_meV_per_atom": 203, "magnetic_order": "none"}, "notes_on_the_results": {"notes": ["Every transition is moved up by 0.87 eV, which makes the least direct gap 2.76 eV, as in HSE06. That is also its band gap.", "The transition across r²SCAN+rVV10's least direct gap, at Γ, is weak: its Kane energy 2|p|²/m is 0.01 eV, as a mean over polarisations. The first transition at that point whose mean Kane energy is 1 eV or more lies 2.76 eV higher.", "Direct absorption that is under 1 per μm, but can still matter in a thick piece, begins at the least direct gap of 2.76 eV.", "Some polarisation reaches 1 per μm at 3.22 eV, and at 4.10 eV all of them do, a spread of 0.88 eV. The first polarisation lies nearly perpendicular to the ab plane and the last at 17° from a, 64° apart. In between, the strongest absorption falls back to 0.31 per μm, at 3.38 eV.", "Up to 10 eV, the mean ε₂, smoothed by 0.1 eV, has 5 peaks, of which the lowest in energy and the most prominent are 1.7 at 3.8 eV, 5.3 at 6.1 eV, 4.5 at 6.7 eV and 1.9 at 9.6 eV.", "Sunlight (AM1.5G) offers 3.5 mA/cm² above the band gap of 2.76 eV, of which a film 500 nm thick on a mirror, with no reflection at its front, absorbs 1.2. With only the radiative loss of a perfect absorber with that gap, a film's efficiency would be 2.7%.", "The remaining notes are on the crystal's structure and ground state.", "Its volume ends 6% smaller than in the measured structure from which it began. The calculation leaves out thermal and zero-point expansion.", "In our tests on crystals of molecules, so narrow a gap in r²SCAN+rVV10 was typically 25 to 40% narrower than HSE06's, which may itself be too narrow."]}, "run_times": {"this_property": ["HSE06 single point with band energies (68 atoms, 18 k-points, bands at 7 k-points): 84 s on 32 vCPUs (Intel Xeon).", "r²SCAN+rVV10 single point with independent-particle optics (68 atoms, 30 k-points, 266 bands, k·p interpolation between the k-points): 1.7 min on 16 vCPUs (Intel Xeon).", "r²SCAN+rVV10 single point with independent-particle optics (68 atoms, 30 k-points, 1 k-point for the optics, 88 empty bands): 27 s on 16 vCPUs (Intel Xeon).", "Together these used 79 vCPU-minutes."]}}